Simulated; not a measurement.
{"formula": "TlZnInS3", "space_group": "P2_1/m", "property": "band gap", "method": {"name": "HSE06, without phonons or spin–orbit coupling, but for the values that name the coupling", "program": "dft", "known_error": "In our tests on 150 semiconductors to which it gave 1 to 4 eV, HSE06 missed the measured gap by 0.3 eV on average, and was up to about 1 eV too narrow in ionic ones."}, "notes": ["HSE06's band edges were sought on its k-mesh, at points where the ground state's bands lie at or near their edges, and where its own levels pointed to a narrower gap. So a place that symmetry doesn't fix is usually taken from those bands, and is only rough.", "The change that spin–orbit coupling makes to the gap is from HSE06 made self-consistent with it.", "In our tests on 16 gaps under 4 eV, HSE06 with the coupling was 0.2 eV narrower than measured on average, and it can be 1 eV narrower in an ionic crystal.", "Coordinates of k are in the reciprocal axes of the conventional cell."], "values": {"band_gap_eV": 2.17, "gap_type": "indirect", "valence_top_at": "near k = (0.51, 0.12, −0.24)", "conduction_bottom_at": "near k = (0.5, 0.45, 0)", "least_direct_gap_eV": 2.55, "least_direct_gap_at": "near k = (0.46, 0, −0.38)", "band_gap_with_spin_orbit_eV": 2.08, "least_direct_gap_with_spin_orbit_eV": 2.48}, "structure": {"cell": {"a": 8.521, "b": 3.817, "c": 9.19, "beta": 106.61}, "sites": [["Tl", "2e", 0.2112, 0.25, 0.2379], ["Zn", "2e", 0.0825, 0.25, 0.6075], ["In", "2e", 0.6654, 0.25, 0.1265], ["S", "2e", 0.1228, 0.25, 0.8672], ["S", "2e", 0.5305, 0.25, 0.8359], ["S", "2e", 0.797, 0.25, 0.4632]], "relaxed_in": "r²SCAN+rVV10", "starting_structure": "a calculated one from the Alexandria database"}, "ground_state": {"method": "r²SCAN+rVV10", "program": "dft", "energy_above_hull_meV_per_atom": 75, "band_gap_eV": 1.75, "band_gap_with_spin_orbit_eV": 1.67, "magnetic_order": "none"}, "run_times": {"this_property": ["HSE06 single point with band energies, 2 runs (12 atoms): 7 s (18 k-points, bands at 3 k-points) and 31 s (48 k-points, bands at 10 k-points) on 16 vCPUs.", "HSE06+SOC single point with band energies (12 atoms, 18 k-points, bands at 3 k-points): 2.3 min on 16 vCPUs (Intel Xeon).", "Together these used 47 vCPU-minutes."]}}